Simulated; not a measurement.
{"formula": "Sc12RuAl3", "space_group": "P4/mmm", "property": "Bader charges", "method": {"name": "r²SCAN, with Bader's analysis of the density", "program": "our DFT code", "known_error": "In our tests on over 100 crystals, our DFT code's and VASP's mean charges of an element differed by 0.01 e in the median, and by about 0.3 e at most, in perchlorates, where our DFT code's match a calculation with all the electrons."}, "notes": ["Sites are numbered by element in the order of the structure's list, and are given only where an element's atoms differ by 0.05 e or more.", "A Bader charge is not an oxidation state: in a salt it's usually smaller, and in an alloy it also counts how the atoms share the space.", "Our own script averages the atoms' charges, and gives any maximum of the density on a bond between two like atoms of a non-metal or metalloid to those atoms.", "Electrons between the atoms, as in an electride, count as an atom's unless the density has a maximum there.", "The remaining notes are on the crystal's structure and ground state.", "r²SCAN can give a metal moments that are too large, or that the real one lacks, and can choose the wrong order."], "structure": {"cell": {"a": 4.478, "c": 17.079}, "sites": [["Sc", "1a", 0, 0, 0], ["Sc", "1b", 0, 0, 0.5], ["Sc", "2g", 0, 0, 0.2433], ["Sc", "4i", 0, 0.5, 0.1106], ["Sc", "4i", 0, 0.5, 0.3698], ["Ru", "1c", 0.5, 0.5, 0], ["Al", "1d", 0.5, 0.5, 0.5], ["Al", "2h", 0.5, 0.5, 0.2445]], "relaxed_in": "r²SCAN", "starting_structure": "a calculated one from the Alexandria database"}, "values": {"mean_charges_e": {"Sc": 0.89, "Ru": -3.23, "Al": -2.3}, "charges_of_unlike_sites_e": {"Sc1": 0.0, "Sc2": 0.84, "Sc3": 0.92, "Sc4": 1.1, "Sc5": 0.91}, "mean_basin_volumes_Å3": {"Sc": 16.0, "Ru": 36.2, "Al": 36.9}, "electrons_outside_the_atoms_per_formula_unit": 0.56}, "ground_state": {"method": "r²SCAN", "program": "our DFT code", "energy_above_hull_meV_per_atom": 98, "magnetic_order": "ferrimagnetic"}, "notes_on_the_results": {"notes": ["The density has maxima away from the nuclei, whose 0.56 electrons per formula unit belong to no atom."]}, "run_times": {"this_property": ["Our DFT code, r²SCAN single point with Bader charges (16 atoms, 256 k-points, spin-polarised): 76 s on 16 vCPUs (Intel Xeon)."]}}